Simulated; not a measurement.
{"formula": "Eu3Fe5O12", "space_group": "Ia-3d", "property": "relaxed structure and ground state", "method": {"name": "RPBE", "program": "dft", "in_general": "The crystal is relaxed with density functional theory in a plane-wave PAW code, using RPBE, a GGA functional, with spin. DFT starts from a learned potential's guess (PET-MAD or PET-OMat) where that lies near the starting structure, and from the starting structure too where the guess goes far. A few collinear magnetic orders are tried wherever a moment survives, and the relaxation keeps the starting symmetry unless such an order lowers it. All this is at 0 K, for perfectly ordered crystals, without zero-point energy, spin–orbit coupling, a Hubbard U or long-range dispersion forces.", "caveats": ["The ground state's runs didn't search the filling of the open d or f shell, so a state of lower energy, perhaps with a gap, may have been missed."]}, "notes": ["Eu's 4f electrons are in the valence. Functionals often place such levels poorly, and we haven't tested RPBE on them."], "caution": "Some of these results are doubtful; see the notes after them.", "structure": {"cell": {"a": 12.712}, "sites": [["Eu", "24c", 0.125, 0, 0.25], ["Fe", "16a", 0, 0, 0], ["Fe", "24d", 0.375, 0, 0.25], ["O", "96h", 0.0305, 0.052, 0.6502]], "relaxed_in": "RPBE", "starting_structure": "a measured one from the Crystallography Open Database", "before_relaxation": {"space_group": "Ia-3d", "cell": {"a": 12.497}, "sites": [["Eu", "24c", 0.125, 0, 0.25], ["Fe", "16a", 0, 0, 0], ["Fe", "24d", 0.375, 0, 0.25], ["O", "96h", 0.0278, 0.0555, 0.6485]]}}, "values": {"volume_Å3_per_atom": 12.84, "density_g_per_cm3": 6.0, "formation_energy_eV_per_atom": -1.807, "band_gap_eV": 0.0, "magnetic_order": "ferrimagnetic", "net_spin_moment_μB_per_formula_unit": 23.0, "largest_atomic_spin_moment_μB": 6.18}, "measured": ["Measured at an unlisted temperature: a = 12.497 Å (Izvestiya Akademii Nauk SSSR, Neorganicheskie Materialy 9, 809, 1973; COD 1525933). The relaxed volume is 5.2% larger. In the measured cell, the relaxed fractional coordinates put every atom within 0.06 Å of its measured place."], "notes_on_the_results": {"notes": ["Relaxed Eu₃Fe₅O₁₂: space group Ia-3d, 80 atoms in the primitive cell, 12.84 Å³ per atom, 6.00 g/cm³", "Neighbours: Eu has 8 O (4 at 2.44 and 4 at 2.57 Å). Fe1 has 6 O at 2.06 Å [FeO₆ octahedron, angles 86 to 94°]. Fe2 has 4 O at 1.87 Å [FeO₄ tetrahedron, angles 100 to 114°]. O has 2 Fe at 1.87 and 2.06 Å (130° apart) and 2 Eu at 2.44 and 2.57 Å. The shortest Eu–Fe distance is 3.18 Å, Fe–Fe 3.55 Å and Eu–Eu 3.89 Å.", "Formation energy: −1.807 eV per atom, from hcp Eu (space group P6_3/mmc, ferromagnetic in RPBE; RPBE puts this form 24 meV per atom lower than bcc Eu), ferromagnetic bcc Fe (space group Im-3m) and O₂ molecules.", "A moment of about 6 μB marks Eu as trivalent, or nearly so. The real trivalent ion has no moment in its ground state, since its orbital moment, which is left out here, cancels its spin. Functionals also tend to put its one empty majority-spin 4f level too low, which can make a gap far too narrow.", "Magnetism: undecided, since the lowest states are too close to rank with confidence. One has a net moment of 13.5 μB per formula unit, and the results here are for another, which is ferrimagnetic, with a net moment of 23.00 μB per formula unit (μ₀M = 1.044 T). Fe spins are opposed in all of the Fe1–Fe2 pairs at 3.55 Å and in none of the Fe2–Fe2 pairs at 3.89 Å. The moments within atomic spheres, whose radii are about 0.4 of each atom's shortest bond and so grow with it, are Eu 6.18, Fe1 −3.59, Fe2 3.20, O 0.04 μB.", "This is the lowest state found from 87 collinear starts. On the structure relaxed from parallel spins, rougher runs with fewer k-points give the states these energies in meV per Eu or Fe atom, by the share of pairs that are opposed: all of Fe1–Fe2 at 3.58 Å, none of Eu–Eu at 3.92 Å, none at 5.98 Å and all of Eu–Fe2 at 3.20 Å, −203; all of Fe1–Fe2 at 3.58 Å, none of Eu–Eu at 3.92 Å, all at 5.98 Å and half of Eu–Fe2 at 3.20 Å, −202; this order (all of Fe1–Fe2 at 3.58 Å, none of Eu–Eu at 3.92 Å, none at 5.98 Å and none of Eu–Fe2 at 3.20 Å), −201; Eu opposed to Fe (none of Fe1–Fe2 at 3.58 Å, none of Eu–Eu at 3.92 Å, none at 5.98 Å and all of Eu–Fe2 at 3.20 Å), −28; parallel, 0. With each relaxed and with the full k-points, this state lies 212 meV per Eu or Fe atom below parallel spins. The order that is lowest in the list has no final run to set against this one, so the pattern of the opposed spins is in doubt. The list leaves out further states, from −201 up.", "Band gap (RPBE): none, or under 0.05 eV. Its Fermi level lies about 0.3 eV below a gap of about 0.7 eV, with 12 holes between them for every 80 atoms. The density of states at the Fermi level, averaged over about 0.1 eV, is 0.72 per eV per atom. Its spin polarisation is 100%, in favour of the majority spin. It is a half-metal: the minority spin has a gap of 1.26 eV, with the Fermi level 0.27 eV above the gap's lower edge."], "on_the_method": {"caveats": ["A moment of about 6 μB marks Eu as trivalent, or nearly so. The real trivalent ion has no moment in its ground state, since its orbital moment, which is left out here, cancels its spin. Functionals also tend to put its one empty majority-spin 4f level too low, which can make a gap far too narrow.", "The order that is lowest in the list has no final run to set against this one, so the pattern of the opposed spins is in doubt."]}}, "run_times": {"this_calculation": ["The learned potential PET-OMat, first guess at the structure, which DFT may not use (80 atoms): 8 s on 4 vCPUs (AMD EPYC).", "RPBE single point, 92 runs (spin-polarised): from 22 s to 3.9 min (both of those: 80 atoms, 3×3×3 k-mesh, light settings) on 16 vCPUs, summing to 1.8 h.", "RPBE relaxation, 3 runs (80 atoms, spin-polarised): from 86 s (32 k-points, 6 steps) to 3.3 min (32 k-points, 7 steps) on 16 vCPUs, summing to 6.6 min.", "RPBE single point with band energies, 2 runs (80 atoms, 5×5×5 k-mesh, spin-polarised): 73 s (bands at 19 k-points) and 1.9 min (bands at 2 k-points) on 16 vCPUs (AMD EPYC).", "Together these used 32 vCPU-hours."]}}